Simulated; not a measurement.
{"step": "Al(N(CH3)2)Cl2* → Al(N(CH3)2)Cl* + Cl*", "face": "RhAl(110)", "about": "Part of a network of reactions for the thermal atomic layer deposition of RhAl on itself. The slab was cut from the crystal at rev-vdW-DF2's lattice (a = 2.990 Å), and is 6.4 Å thick, with its lowest 50% of atoms held and Al and Rh outermost. In rev-vdW-DF2 it had the lowest surface energy of 8 endings of 5 low-index faces that aren't polar, each in its smallest cell, at chemical potentials midway between those of the film's equilibria with its two neighbouring solids. In rev-vdW-DF2's tests of this slab with Cl, CO and an adatom, a finer k-mesh than the energies' moved an energy of adsorption by up to 0.04 eV (2.3%), a wider cell (where the site was the same) by 0.009 eV (0.5%), and more held layers by 0.06 eV (3.7%), where the percentages are of those energies' mean size.", "method": "Plane-wave PAW DFT in our DFT code. rev-vdW-DF2 made the structures and vibrations, from starts that learned potentials proposed, and r²SCAN+rVV10, optB88-vdW and RPBE are single points on those structures. optB88-vdW is close kin to rev-vdW-DF2, so their agreement shows little, and RPBE has no dispersion, so it binds large fragments too weakly. A star marks what is adsorbed. Each fragment is alone in its cell on a clean face, where a film that grows is crowded and rough. Energies are electronic, with no zero-point energy unless they say so. The slab is Al32Rh32, with its lowest 32 atoms held, in a cell of 1.01 nm² by 25 Å, with a dipole correction. Its k-mesh is 2×2 shifted for structures and 3×3 for energies, which are extrapolated from a Gaussian smearing of 0.2 eV. Each energy had a search for lower electronic states. rev-vdW-DF2's also tested for a magnet, and the other methods have spin only where it found one. Wavenumbers are with the slab held still, so by the reduced mass the stretch of a bond to one of its atoms is too low, by up to about half where that atom is much the lighter. Reactants and products are each at their lowest found, and apart, from runs that aren't among those timed here. Free molecules and solids were relaxed in rev-vdW-DF2 too, in cells and meshes of their own, and each method has one cutoff for them and the slab. Atoms count as bonded within 1.22 times the sum of their covalent radii plus 0.1 Å, and hollows of different stacking aren't told apart.", "search": "The learned potential PET-MAD began 18 scans and 40 guesses with the bonds half made, and refined the lowest, which it also tried at 24 other places. Another learned potential climbed from 32 copies of the lowest tops. DFT tried 3 of the lowest paths, and a lower one may exist. Moves between sites and conformers are taken to be faster than the step. One calculator jumped between all these structures, which is the likely cause of any warning on its trajectory's energy.", "known_errors": ["Against 15 barriers of small molecules on Ru, Rh, Ir and NiAl, derived from measurements (three are those of functionals that match molecular beams, one of them RPBE), the mean absolute error was 0.41 eV (46% of the mean size) in rev-vdW-DF2, 0.50 (55%) in r²SCAN+rVV10, 0.35 (39%) in optB88-vdW and 0.16 (18%) in RPBE. On average rev-vdW-DF2 put the 7 from the gas 0.56 eV (77%) too low, the 5 splittings on the surface 0.29 eV (31%) too low and the 3 recombinations 0.28 eV (22%) too high. In rev-vdW-DF2, 29 differences between them of over 0.2 eV (0.87 on average) were 58% off, and 86% had the right sign. So rev-vdW-DF2 missed our pass mark (0.2 eV and 25%, with differences under 50% off and 85% right in sign). RPBE met it. Trends between faces are barely tested. No measured case had a halogen, a precursor or a large ligand, or was on Mo or a silicide.", "In all 26 whole reactions that were checked against tabulated enthalpies (of metal halides, carbonyls and RuO₄), all four methods put the way from the gaseous precursor to the film too far uphill, by a mean 1.6 to 1.9 eV a molecule (47% to 57% of the mean size). Their spread doesn't show this error, and how it's shared among the steps is unknown.", "A random 162 steps were searched again on PET-MAD alone, about three times as hard and from another seed. In rev-vdW-DF2 its top was over 0.1 eV lower (about 14% of a typical barrier) in 24, and that much higher in 11. Only 10 of the lower ones were converged saddles that lead to the products, and those were at most 0.5 eV lower.", "As a test of the program alone, VASP made r²SCAN+rVV10 single points on the same structures for 1099 steps of smaller fragments without spin. Its barriers differed from our DFT code's by a mean 0.004 eV (0.6% of their mean size), and by at most 0.03."], "outcome": "The top is a saddle that was converged on DFT's forces, with a negative curvature along its mode. DFT relaxations from its two sides gave the structures before and after it. Those could stop at 0.05 eV/Å, so either may be a shelf and no true minimum.", "top_above_the_reactants_eV": {"rev-vdW-DF2": 0.14, "r²SCAN+rVV10": 0.15, "optB88-vdW": 0.16, "RPBE": 0.14, "range": "0.02 eV, 14% of their mean size (0.02 eV without RPBE)"}, "top_above_the_free_molecule_eV": {"rev-vdW-DF2": -2.24, "r²SCAN+rVV10": -2.45, "optB88-vdW": -2.26, "RPBE": -0.86, "range": "1.59 eV, 81% of their mean size (0.21 eV without RPBE)", "signs": "agree"}, "reaction_energy_eV": {"rev-vdW-DF2": -0.13, "r²SCAN+rVV10": -0.16, "optB88-vdW": -0.08, "RPBE": -0.15, "range": "0.08 eV, 62% of their mean size (0.08 eV without RPBE)", "signs": "agree"}, "rates": {"about": "By transition-state theory, at kT/h over the highest in free energy of the top and the two sides, with no tunnelling, diffusion or count of equivalent paths. Where two fragments meet, a constant is per site, and is to be multiplied by both coverages. The adsorbate's atoms vibrate harmonically on a rigid slab, with imaginary modes and those under 50 cm⁻¹ raised to that, which understates the entropy of what is loosely bound.", "°C": [200, 300, 400], "forward": {"rev-vdW-DF2_zero_point_change_to_the_top_eV": -0.02, "rev-vdW-DF2_prefactor_over_the_top_at_300_°C_per_s": "5.1e+12", "log10_rate_constant_per_s": {"rev-vdW-DF2": [11.4, 11.7, 11.8], "r²SCAN+rVV10": [11.2, 11.5, 11.7], "optB88-vdW": [11.2, 11.5, 11.7], "RPBE": [11.4, 11.6, 11.8], "range": [0.2, 0.2, 0.1], "range_without_RPBE": [0.2, 0.2, 0.1]}}, "backward": {"rev-vdW-DF2_zero_point_change_to_the_top_eV": 0.0, "rev-vdW-DF2_prefactor_over_the_top_at_300_°C_per_s": "1.9e+12", "log10_rate_constant_per_s": {"rev-vdW-DF2": [9.4, 9.9, 10.3], "r²SCAN+rVV10": [8.9, 9.5, 9.9], "optB88-vdW": [9.7, 10.2, 10.5], "RPBE": [9.2, 9.7, 10.1], "range": [0.8, 0.7, 0.6], "range_without_RPBE": [0.8, 0.7, 0.6]}}, "from_the_gas": {"about": "Of an ideal gas that is trapped at every collision, and then either leaves or takes this step, on 15 sites a nm².", "collisions_per_site_and_s_at_10_Pa": [6800.0, 6200.0, 5700.0], "log10_chance_per_collision": {"rev-vdW-DF2": [0.0, 0.0, 0.0], "r²SCAN+rVV10": [0.0, 0.0, 0.0], "optB88-vdW": [0.0, 0.0, 0.0], "RPBE": [0.0, 0.0, -0.1], "range": [0.0, 0.0, 0.1], "range_without_RPBE": [0.0, 0.0, 0.0]}}}, "in_rev-vdW-DF2": {"apart": {"Al(N(CH3)2)Cl2*": "Al to 1 Al and 2 Rh; N to 1 Al; Cl to 1 Rh", "Al(N(CH3)2)Cl*": "Al to 2 Al and 2 Rh; N to 1 Al", "Cl*": "Cl to 1 Al and 2 Rh"}, "along_the_path": {"before": {"eV_against_the_top_on_the_structures_mesh": -0.15, "parting_Al1–Cl11_Å": 2.29, "bonded": "Al to 1 Al and 2 Rh; N to 1 Al; Cl to 1 Rh"}, "top": {"eV_against_the_top_on_the_structures_mesh": 0.0, "parting_Al1–Cl11_Å": 2.74, "bonded": "Al to 2 Al and 2 Rh; N to 1 Al; Cl to 1 Al and 1 Rh"}, "after": {"eV_against_the_top_on_the_structures_mesh": -0.17, "parting_Al1–Cl11_Å": 3.81, "bonded": "Al to 2 Al and 2 Rh; N to 1 Al; Cl to 1 Al and 1 Rh"}}, "at_the_top": {"bonds_to_the_slab_Å": {"Al1–Rh(s)": [2.45, 2.79], "Al1–Al(s)": [2.76, 3.04], "N6–Al(s)": [2.04], "Cl11–Al(s)": [2.54], "Cl11–Rh(s)": [2.55]}, "own_bonds_Å": {"Al1–N6": 1.94, "C2–N6": 1.49, "N6–C7": 1.48, "Al1–Cl11": 2.74, "Al1–Cl12": 2.13}, "bader_charge_e": -0.26, "bader_charges_e": {"Al1": 2.09, "C2": 0.28, "N6": -1.5, "C7": 0.3, "Cl11": -0.68, "Cl12": -0.81}, "work_function_eV": {"clean": 5.05, "with_it": 5.02}, "d_band_centre_of_the_bonded_atoms_when_clean_eV": -1.61, "largest_move_of_a_slab_atom_Å": 0.4, "wavenumbers_cm-1": "77i 48 65 86 91 119 127 166 184 196 219 237 271 280 351 446 494 535 881 1012 1074 1084 1135 1201 1382 1409 1415 1432 1434 1448 2907 2908 2969 2976 2986 3006", "structure_Å": "Al1 0.00 0.00 2.01; C2 1.50 -2.13 3.13; H3 2.41 -2.76 3.06; H4 1.28 -1.93 4.19; H5 0.66 -2.69 2.71; N6 1.70 -0.85 2.40; C7 2.75 -0.09 3.10; H8 2.46 0.11 4.15; H9 3.70 -0.65 3.10; H10 2.93 0.88 2.61; Cl11 0.80 2.62 2.12; Cl12 -1.17 0.23 3.78; Al(s) -1.64 1.46 -0.08; Al(s) 1.97 -1.06 0.39; Rh(s) 1.08 1.44 -0.13; Rh(s) -0.71 -0.94 -0.14; Al(s) 0.09 3.90 0.05"}}, "notes": ["No barrier was sought between the gas and its adsorbed state."], "run_times": ["a search for a fragment's poses with the learned potential PET-MAD (76 atoms): 477 s on 16 vCPUs (Intel Xeon).", "a search for a step's saddles with the learned potential PET-MAD (76 atoms): 616 s on 16 vCPUs (Intel Xeon).", "rev-vdW-DF2 search for a saddle and its ends in our DFT code, with the learned potential PET-MAD choosing the steps, 2 runs (76 atoms): 324 to 964 s each on 16 vCPUs (Intel Xeon).", "rev-vdW-DF2 relaxation of a slab in our DFT code (64 atoms): 21 s on 16 vCPUs (AMD EPYC).", "rev-vdW-DF2 single point on a slab in our DFT code, with a search for lower electronic states, 3 runs (64 to 76 atoms): 12 to 171 s each on 16 vCPUs (AMD EPYC).", "r²SCAN+rVV10 single point on a slab in our DFT code, with a search for lower electronic states, 2 runs (64 to 76 atoms): 72 to 336 s each on 16 vCPUs (AMD EPYC, Intel Xeon).", "optB88-vdW single point on a slab in our DFT code, with a search for lower electronic states, 2 runs (64 to 76 atoms): 21 to 40 s each on 16 vCPUs (AMD EPYC).", "RPBE single point on a slab in our DFT code, with a search for lower electronic states, 2 runs (64 to 76 atoms): 18 to 25 s each on 16 vCPUs (AMD EPYC).", "searches for saddles and their ends with a learned potential, and not DFT (76 atoms): 17 s on one shared H100.", "rev-vdW-DF2 force constants of an adsorbate by finite differences in our DFT code, 2 runs (76 atoms): 600 to 620 s each on 16 vCPUs (Intel Xeon)."]}